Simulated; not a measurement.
{"formula": "Ba2CoWO6", "space_group": "Fm-3m", "property": "a calculation that gave no result", "of": "the electronic and static permittivities, Born charges and optical vibrations at Γ", "method": {"name": "the dielectric response, starting from the crystal as relaxed in HSEsol", "program": "our DFT code", "in_general": "Perturbation theory gives the electronic permittivity and Born charges, without dispersion corrections. Where it can't take the ground state's functional, the crystal is relaxed in another. Harmonic vibrations give the ions' part. Against measurements, r²SCAN's electronic permittivity was typically 5% off (HSE06's 2%), at worst 31% high or 66% low, and the top frequency 3%. Across 120 crystals, r²SCAN's static permittivity was typically 4% off below 20, and 21% above. Our DFT code gives the electrons' response and force constants. A repeat uses VASP. Our own scripts take slopes where VASP gives only forces or Berry phases, impose symmetry and sum rules, find the modes, and apply Gonze and Lee's formulas."}, "notes": ["Its times may leave out other runs that it had begun."], "structure": {"cell": {"a": 8.024}, "sites": [["Ba", "8c", 0.25, 0.25, 0.25], ["Co", "4a", 0, 0, 0], ["W", "4b", 0.5, 0.5, 0.5], ["O", "24e", 0.2621, 0, 0]], "relaxed_in": "HSEsol", "starting_structure": "a measured one from the Crystallography Open Database"}, "notes_on_the_results": {"notes": ["It stopped with an error."]}, "run_times": {"this_calculation": ["Our DFT code, HSEsol single point (10 atoms, 4×4×4 k-mesh, spin-polarised): 55 s on 16 vCPUs (AMD EPYC).", "Our DFT code, HSEsol DFPT Γ-point phonons with their ground state, stopped by an error (10 atoms, 3×3×3 k-mesh, spin-polarised): 19 s on 16 vCPUs (AMD EPYC).", "Together these used 20 vCPU-minutes."]}}